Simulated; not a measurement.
{"formula": "K2O2", "space_group": "Cmce", "property": "refractive index and optical absorption", "method": {"name": "r²SCAN by independent particles, moved to HSE06's gap, without excitons, local fields, phonons or spin–orbit coupling", "program": "dft", "known_error": "In our tests on 54 crystals with direct gaps over 1.2 eV, it missed the refractive index measured below the gap by 3% on average, while Abbe numbers were about a quarter too high, and absorption near the edge was often only half the measured."}, "notes": ["Local fields, which are strong in a molecule or a molecular ion, would lower the index most along its bonds, and can halve the birefringence.", "Coordinates of k are in the reciprocal axes of the conventional cell.", "The remaining notes are on the crystal's structure and ground state.", "The gap in r²SCAN is typically 20 to 30% too narrow, by our tests."], "values": {"refractive_index_at_long_wavelengths": 1.57, "electronic_permittivity": 2.45, "refractive_index_at_589_nm": 1.59, "refractive_index_at_589_nm_by_polarisation": {"along a": 1.52, "along b": 1.64, "along c": 1.59}, "birefringence_at_long_wavelengths": 0.106, "birefringence_at_589_nm": 0.116, "abbe_number": 37, "onset_of_direct_absorption_at_1_per_μm_eV": 4.37, "onset_above_band_gap_eV": 0.25, "onset_of_direct_absorption_at_10_per_μm_eV": 4.94, "direct_absorption_at_589_nm_per_μm": 0, "efficiency_of_an_ideal_solar_cell_0.5_μm_thick_by_direct_absorption_percent": 0.0}, "structure": {"cell": {"a": 6.694, "b": 6.961, "c": 6.45}, "sites": [["K", "8e", 0.25, 0.159, 0.25], ["O", "8f", 0, 0.0874, 0.5687]], "relaxed_in": "r²SCAN", "starting_structure": "a measured one from the Crystallography Open Database"}, "ground_state": {"method": "r²SCAN", "program": "dft", "energy_above_hull_meV_per_atom": 0, "magnetic_order": "none"}, "notes_on_the_results": {"notes": ["Every transition is moved up by 1.22 eV, which makes the least direct gap 4.24 eV, as in HSE06. The band gap in HSE06 is 4.12 eV, and without phonons nothing is absorbed between the two.", "The transition across r²SCAN's least direct gap, at a point near k = (0, 0.33, 0), is weak: its Kane energy 2|p|²/m is 0.08 eV, as a mean over polarisations (0.24 along a, 0.00 along b and 0.00 along c). No transition at that point up to 3.0 eV higher has a mean Kane energy of 1 eV.", "Some polarisation reaches 1 per μm at 4.25 eV, and at 4.47 eV all of them do, a spread of 0.22 eV. By axis, it is first reached at 4.25 eV along a, 4.39 eV along b and 4.47 eV along c.", "Up to 11 eV, the mean ε₂, smoothed, has peaks of 1.2 at 5.2 eV, 0.60 at 6.7 eV, 1.3 at 8.3 eV and 3.2 at 10.0 eV.", "The onsets share the error of HSE06's gap. In our tests on crystals other than halides to which it gave 4 to 6 eV, HSE06 missed 14 measured band gaps by 0.4 eV on average, nearly always too narrow, and 28 edges of absorption by as much, either way."]}, "run_times": {"this_property": ["HSE06 single point with band energies (8 atoms, 64 k-points, bands at 2 k-points): 12 s on 16 vCPUs (AMD EPYC).", "r²SCAN single point with independent-particle optics, 2 runs (8 atoms, 108 k-points): 6 s (1 k-point for the optics, 15 empty bands) and 51 s (30 empty bands) on 4 vCPUs (AMD EPYC).", "Together these used 7.0 vCPU-minutes."]}}